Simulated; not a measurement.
{"film": "hydrogenated amorphous silicon carbonitride (SiCN:H) with 21% H", "guest": "Ag", "method": "Plane-wave PAW DFT in our DFT code, at Γ, in fixed periodic cells with one added atom of the guest. Many starts were proposed by a learned potential, and r²SCAN found every structure here, with a cutoff of 330 eV, coarse grids and a held total spin. Energies are single points at those structures, with a free spin and the program's search for lower electronic states, in r²SCAN, r²SCAN+rVV10 and PBEsol at 570 eV, and in HSE06 and DD-PBE0 at 510 eV. (The cutoffs are smooth, and the program's warnings quote their upper ends, 10% higher.) Another method may prefer another site, spin or path than r²SCAN's. DD-PBE0 is PBE0 with 1/ε∞ of exact exchange, here 0.23. A full shell with a wide gap was tested for a magnetic state only in r²SCAN. There is no spin–orbit coupling, and no thermal or zero-point term. A cell's highest filled and lowest empty Kohn–Sham levels are given where they lie at the guest, shifted for its images, which can put them outside the gap.", "cells": "The film is modelled by 5 periodic cells, with no surface, which were chosen from 12 for a low energy and a wide gap. Each was built from chosen groups, with no dangling bond, by Wooten, Winer and Weaire's bond switching on our own rough springs, at a chosen 2.35 g/cm³, so its chemistry is assumed, and a deposited film has more defects. The learned potential PET-MAD-S 1.6 then relaxed each, with or without a brief anneal, and kept whichever of 60 or more local disturbances lowered it, and r²SCAN+rVV10 relaxed it to zero stress. This record uses 2 of them. Once relaxed, the first has one twofold N.", "check_against_measurements": "We found no measured energy of solution or charge level to check these against. Ten ions' bonds in silica, two silicate glasses and As₂Se₃ were a mean of 3.7% from those in X-ray absorption, and mostly too long, which missed our mark of 3%. The measured ions have compensating charges nearby, which these lack, and six are in a glass of another composition.", "known_errors": "Cells scatter by a median 0.14 eV, and in 10 trials another seed's first search moved the stablest energy by a mean of 0.15 eV (each about 6% of a typical one), and at worst by 0.65 eV. In cells four times as large, 9 energies at charge +1 moved by a mean of 0.02 eV (about 1%), 16 at +2 by 0.10 eV (2%), and 10 at higher charges by 0.25 eV (5%), and at worst by 0.53 eV. About a tenth of charged sites have a potential that is centred away from the guest, and can be further off. VASP's r²SCAN, at the same structures, differed from 21 energies of solution by a mean of 0.04 eV (1.5%). A search twice as hard found a site over 0.1 eV lower for 16 of 81 charges, and ended that much higher for 3. Real films have rarer and deeper sites, and other defects, than a few small cells do, and their density may differ.", "film_alone": {"atoms_in_a_cell": {"Si": 46, "N": 32, "C": 26, "H": 28}, "density_g_per_cm3": 2.51, "r²SCAN_permittivity_at_Γ_as_a_median_of_three_cells": {"static": 7.48, "optical": 4.29}, "gap_at_Γ_eV": {"r²SCAN": 3.16, "r²SCAN+rVV10": 3.14, "PBEsol": 2.68, "HSE06": 3.91, "DD-PBE0": 4.5}, "flaws_summed_over_these_cells": {"N with 2 bonds": 1, "C with 5 bonds": 1, "Si with 5 bonds": 1, "N with 4 bonds": 1}}, "definitions": "An energy of solution is that of moving one atom from its own crystal (fcc Ag, relaxed in each semilocal method on a dense mesh), or from the vacuum, to the lowest site found in a cell. Any electrons go to or from the middle of that method's gap. A real contact sets another Fermi level, and each eV higher adds the charge × 1 eV, so a negative energy needn't mean that the metal dissolves. A charge is the whole cell's, and needn't be the guest's oxidation state. Its images are corrected by Kumagai and Oba's scheme. Charges from −1 to +2 were tried. A learned potential relaxed over 100 starts in a cell, in its voids and its bonds, and at each charge r²SCAN relaxed the lowest few and some others. In cell 2 r²SCAN also started from low sites found there for Cd. The guest replaces no atom, so a slow reaction with the film could end lower. A charge has values only if r²SCAN leaves no loose electron, hole or spin in the film in at least half of the cells, though the film's own bonds may take up or give a pair of electrons. A level under 0 or over the gap lies in a band. Two of the film's atoms count as bonded up to 0.33 Å over their covalent radii's sum, unless both are Si, Ge, B or P and they share two or more N, O or C neighbours. A bond is listed as broken or made only if their distance also changes by over 0.5 Å, and a metal's contacts with metals, Si or Ge aren't listed.", "stablest_charge_at_mid-gap": {"r²SCAN": "−1", "r²SCAN+rVV10": "−1", "PBEsol": "−1", "HSE06": "−1", "DD-PBE0": "−1"}, "its_mean_energy_of_solution_eV": {"from_its_crystal": {"r²SCAN": 0.68, "r²SCAN+rVV10": 0.6, "PBEsol": 0.75}, "from_the_free_atom": {"r²SCAN": -2.19, "r²SCAN+rVV10": -2.57, "PBEsol": -2.34, "HSE06": -1.41, "DD-PBE0": -1.44}}, "references'_moments_μB": {"the_free_atom": 1.0}, "mean_charge_levels_over_the_valence_edge_eV": {"r²SCAN": {"+1/−1": 1.1}, "r²SCAN+rVV10": {"+1/−1": 1.1}, "PBEsol": {"+1/−1": 0.92}, "HSE06": {"+1/−1": 1.71}, "DD-PBE0": {"+1/−1": 2.0}}, "methods_agree_on": {"the_stablest_charge": true, "the_sign_from_its_crystal": true, "the_sign_from_the_free_atom": true}, "by_charge": {"−1": {"mean_from_its_crystal_eV": {"r²SCAN": 0.68, "r²SCAN+rVV10": 0.6, "PBEsol": 0.75}, "mean_from_the_free_atom_eV": {"r²SCAN": -2.19, "r²SCAN+rVV10": -2.57, "PBEsol": -2.34, "HSE06": -1.41, "DD-PBE0": -1.44}, "r²SCAN_lowest_sites": {"cell 1": {"from_its_crystal_eV": 0.48, "charge_correction_in_that_eV": 0.22, "film's_bonds_changed": {"broken": {"Si–N": 2, "Si–C": 1}, "made": {"Si–C": 1, "Si–N": 2}}, "neighbours_Å": "H 2.10, N 2.11, N 2.16, H 2.34", "cell's_moment_μB": 0, "highest_filled_level": {"over_the_film's_valence_edge_eV": 0.74, "share_on_the_guest": 0.23}, "atoms_within_3.6_Å_of_the_guest_xyz": "H -1.72 0.20 -1.20; N -0.65 -1.97 0.39; N 0.44 2.06 -0.50; H -0.25 -0.26 2.31; H -1.32 -1.31 -1.63; Si 1.28 1.75 -1.98; H 2.86 -0.30 -0.58; C 0.22 0.44 -2.93; Si 0.36 2.80 1.02; H 2.00 1.33 1.93; H -2.90 -0.72 0.94; N -0.98 -0.56 2.94; N 1.22 1.89 2.24; Si -2.30 -2.05 0.81; Si -1.72 0.97 -2.55; N -1.05 -2.06 -2.29; Si 0.38 -3.31 0.51; Si 0.45 -1.39 -3.29"}, "cell 2": {"from_its_crystal_eV": 0.88, "charge_correction_in_that_eV": 0.25, "film's_bonds_changed": {"broken": {"Si–N": 1, "Si–C": 1}}, "neighbours_Å": "H 1.84, C 2.31, Si 2.36, Si 2.47", "guest's_Bader_charge_e": 0.06, "cell's_moment_μB": 0, "highest_filled_level": {"over_the_film's_valence_edge_eV": 1.62, "share_on_the_guest": 0.18}, "lowest_empty_level": {"over_the_film's_valence_edge_eV": 3.32, "share_on_the_guest": 0.18}, "atoms_within_3.6_Å_of_the_guest_xyz": "H -1.05 0.93 -1.19; C 1.75 -1.23 0.86; Si -1.36 -1.32 1.41; Si 2.26 -0.65 -0.74; H 0.13 0.35 2.45; H -2.12 1.30 0.79; Si -0.96 0.47 -2.65; H 1.30 2.16 1.72; H -0.45 2.16 2.12; Si 0.82 -2.87 0.96; N -0.03 -3.11 -0.57; N 0.72 0.63 -3.04; H -3.19 0.71 -0.46; N -0.88 -1.24 -2.93; N 0.84 0.38 3.18; N 1.98 -1.83 -1.94; Si 2.10 -0.61 2.59; C -3.05 1.50 0.27; H 1.40 3.10 -0.97; C 3.35 0.81 -0.92; C -0.40 -2.76 2.25"}}}, "0": {"mean_from_its_crystal_eV": {"r²SCAN": 1.41, "r²SCAN+rVV10": 1.31, "PBEsol": 1.51}, "mean_from_the_free_atom_eV": {"r²SCAN": -1.46, "r²SCAN+rVV10": -1.86, "PBEsol": -1.58, "HSE06": -0.78, "DD-PBE0": -0.81}, "r²SCAN_lowest_sites": {"cell 1": {"from_its_crystal_eV": 1.87, "film's_bonds_changed": {"broken": {"Si–N": 3, "Si–H": 1, "Si–C": 2}, "made": {"Si–C": 1, "Si–N": 2, "N–H": 1}}, "neighbours_Å": "N 2.06, N 2.23", "cell's_moment_μB": 1.0, "guest's_Hirshfeld_moment_μB": 0.01, "atoms_within_3.6_Å_of_the_guest_xyz": "N -0.63 -1.86 0.63; N 0.42 2.16 -0.33; H -0.53 2.32 -0.66; H -0.15 -0.19 2.51; C 0.33 0.62 -2.74; H 2.93 -0.13 -0.32; H -0.21 -2.32 -1.82; Si 1.44 1.92 -1.88; H -2.91 -0.67 1.05; Si -2.29 -2.00 0.98; Si 0.46 2.92 1.30; N -0.88 -0.48 3.14; Si -1.58 1.15 -2.66; Si 0.39 -3.22 0.73; H 2.15 1.42 2.14; N 1.32 1.93 2.41; N -1.20 -2.47 -1.97"}, "cell 2": {"from_its_crystal_eV": 0.95, "film's_bonds_changed": {"broken": {"Si–N": 1, "Si–C": 1}}, "neighbours_Å": "H 1.81, C 2.28, Si 2.43, Si 2.52", "guest's_Bader_charge_e": 0.15, "cell's_moment_μB": 1.0, "guest's_Hirshfeld_moment_μB": 0.2, "highest_filled_level": {"over_the_film's_valence_edge_eV": 0.75, "share_on_the_guest": 0.17}, "lowest_empty_level": {"over_the_film's_valence_edge_eV": 1.45, "share_on_the_guest": 0.17}, "atoms_within_3.6_Å_of_the_guest_xyz": "H -1.08 0.86 -1.18; C 1.71 -1.22 0.89; Si -1.30 -1.44 1.47; Si 2.31 -0.69 -0.72; H 0.16 0.36 2.50; H -2.08 1.30 0.85; Si -0.94 0.43 -2.65; H 1.36 2.13 1.73; H -0.36 2.18 2.16; N 0.76 0.59 -2.99; N 0.02 -3.14 -0.55; Si 0.87 -2.91 0.97; H -3.14 0.68 -0.42; N -0.85 -1.28 -2.93; N 2.02 -1.86 -1.90; C -3.00 1.47 0.29; N 0.88 0.38 3.22; Si 2.13 -0.62 2.62; H 1.45 3.09 -0.94; C 3.36 0.78 -0.89; N -2.57 -2.41 0.65"}}}, "+1": {"mean_from_its_crystal_eV": {"r²SCAN": 1.64, "r²SCAN+rVV10": 1.54, "PBEsol": 1.59}, "mean_from_the_free_atom_eV": {"r²SCAN": -1.24, "r²SCAN+rVV10": -1.63, "PBEsol": -1.5, "HSE06": -0.94, "DD-PBE0": -0.95}, "r²SCAN_lowest_sites": {"cell 1": {"from_its_crystal_eV": 1.52, "charge_correction_in_that_eV": 0.2, "film's_bonds_changed": {"broken": {"Si–N": 2, "Si–H": 1, "Si–C": 1}, "made": {"Si–C": 1, "Si–N": 2, "N–H": 1}}, "neighbours_Å": "N 2.07, N 2.19", "cell's_moment_μB": 0, "atoms_within_3.6_Å_of_the_guest_xyz": "N -0.65 -1.92 0.40; N 0.32 2.10 -0.51; H -0.18 -0.27 2.39; H -1.29 -1.32 -1.58; H -0.64 2.24 -0.84; H 2.88 -0.27 -0.54; C 0.16 0.50 -2.92; Si 1.32 1.79 -2.07; H -2.88 -0.67 0.92; Si 0.37 2.88 1.11; N -0.98 -0.54 2.94; N 1.23 1.87 2.21; Si -2.30 -2.02 0.83; H 2.09 1.42 1.93; N -1.04 -2.03 -2.26; Si 0.40 -3.27 0.53; Si -1.71 1.13 -2.86; Si 0.45 -1.38 -3.27"}, "cell 2": {"from_its_crystal_eV": 1.76, "charge_correction_in_that_eV": 0.2, "film's_bonds_changed": "none", "neighbours_Å": "H 1.85, N 2.29, N 2.39", "guest's_Bader_charge_e": 0.53, "cell's_moment_μB": 0, "atoms_within_3.6_Å_of_the_guest_xyz": "H 0.86 1.04 1.27; N -0.84 -0.84 -1.96; N -2.10 0.65 0.94; H -0.13 -1.38 -2.47; Si -0.92 0.77 -2.79; Si -2.83 -0.97 0.96; N -1.96 1.77 -1.72; Si 0.96 2.59 1.55; H -0.32 -0.30 3.21; Si -3.08 1.08 -0.50; H 1.94 -1.11 -2.50; N -1.98 -2.45 1.33; H 2.04 2.77 -0.67; N 0.68 1.41 -3.16; H 1.65 -3.18 -0.03"}}}}, "charges_with_no_value": {"+2": "In r²SCAN a hole lies in the film, or in a new bond between its anions, in most or all of the cells."}, "doubts": ["Some of these results are doubtful; see the notes after them."], "notes_on_the_results": {"doubts": ["No lower charge than the stablest was tried.", "At charge −1 in cell 1, the guest binds to or undoes a flaw of the cell's own (N with 2 bonds), which may hold some of the charge, and may be rarer in a real film.", "At charge −1 in cell 1, a site that was lower only by the film's own settling was passed over.", "At charge −1 in cell 1, the film ends 0.92 eV lower in r²SCAN once the guest is taken out again, and that gain isn't counted.", "At charge −1 in cell 2, the guest binds to or undoes a flaw of the cell's own (N with 4 bonds), which may hold some of the charge, and may be rarer in a real film.", "At charge 0 in cell 1, in r²SCAN, r²SCAN+rVV10, PBEsol, HSE06 and DD-PBE0, much of the spin lies in the film, away from the guest.", "At charge 0 in cell 1, the guest binds to or undoes a flaw of the cell's own (C with 5 bonds, N with 2 bonds), which may hold some of the charge, and may be rarer in a real film.", "At charge 0 in cell 1, the film ends 2.37 eV lower in r²SCAN once the guest is taken out again, and that gain isn't counted.", "At charge 0 in cell 2, the guest binds to or undoes a flaw of the cell's own (N with 4 bonds), which may hold some of the charge, and may be rarer in a real film.", "At charge +1 in cell 1, the guest binds to or undoes a flaw of the cell's own (N with 2 bonds), which may hold some of the charge, and may be rarer in a real film.", "At charge +1 in cell 1, the film ends 2.37 eV lower in r²SCAN once the guest is taken out again, and that gain isn't counted."]}, "run_times": ["the guest's starting places, by geometry alone, 2 runs: 13 to 25 s each on 4 vCPUs (AMD EPYC 9755).", "relaxations with a learned potential, and not DFT, 16 runs (133 atoms): 4 to 26 s each on one shared H100.", "relaxations at each charge, in r²SCAN at the searches' cutoff, in our DFT code, 2 runs (133 atoms): 62 to 75 s each on one H100.", "relaxations at each charge, in r²SCAN at the searches' cutoff, in our DFT code, 4 runs (133 atoms): 36 to 241 s each on 4 vCPUs (AMD EPYC 9755).", "single points in r²SCAN, then r²SCAN+rVV10, then PBEsol, with the search for lower states, in our DFT code, 8 runs (132 to 133 atoms): 62 to 253 s each on 8 vCPUs (AMD EPYC, AMD EPYC 9755).", "single points in HSE06, then DD-PBE0, with the search for lower states, in our DFT code, 2 runs (132 atoms): 12 s each on one H200.", "relaxations of the film with the guest taken out, in r²SCAN at the searches' cutoff, in our DFT code, 4 runs (132 atoms): 202 to 489 s each on 4 vCPUs (AMD EPYC 9755).", "single points in r²SCAN, with the search for lower states, in our DFT code, 4 runs (132 atoms): 52 to 165 s each on 8 vCPUs (AMD EPYC 9755).", "single points in HSE06, then DD-PBE0, with the search for lower states, in our DFT code, 6 runs (133 atoms): 15 to 56 s each on one H100.", "the free atom in r²SCAN, in our DFT code (1 atoms): 19 s on 8 vCPUs (AMD EPYC).", "the free atom in r²SCAN+rVV10, in our DFT code (1 atoms): 20 s on 8 vCPUs (AMD EPYC).", "the free atom in PBEsol, in our DFT code (1 atoms): 10 s on 8 vCPUs (AMD EPYC).", "the free atom in HSE06, in our DFT code (1 atoms): 25 s on 8 vCPUs (AMD EPYC).", "the free atom in DD-PBE0, in our DFT code (1 atoms): 23 s on 8 vCPUs (AMD EPYC).", "the guest's own crystal, relaxed in r²SCAN, in our DFT code (1 atoms): 9 s on 8 vCPUs (AMD EPYC).", "the guest's own crystal, relaxed in r²SCAN+rVV10, in our DFT code (1 atoms): 10 s on 8 vCPUs (AMD EPYC).", "the guest's own crystal, relaxed in PBEsol, in our DFT code (1 atoms): 7 s on 8 vCPUs (AMD EPYC)."]}